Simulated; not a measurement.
{"formula": "La2O2S", "space_group": "P-3m1", "property": "relaxed structure and ground state", "method": {"name": "SCAN", "program": "VASP 6.6.1", "in_general": "The crystal is relaxed with density functional theory in VASP, a plane-wave PAW code, using SCAN, a meta-GGA functional, with spin. DFT starts from a learned potential's guess (PET-MAD or PET-OMat) where that lies near the starting structure, and from the starting structure too where the guess goes far. A few collinear magnetic orders are tried wherever a moment survives, and the relaxation keeps the starting symmetry unless such an order lowers it. All this is at 0 K, for perfectly ordered crystals, without zero-point energy, spin–orbit coupling, a Hubbard U or long-range dispersion forces. VASP gives the energies, forces and stresses, and our own optimiser moves the atoms and the cell, with the stress corrected for the finite cutoff."}, "structure": {"cell": {"a": 4.047, "c": 6.951}, "sites": [["La", "2d", "1/3", "2/3", 0.2813], ["O", "2d", "1/3", "2/3", 0.6262], ["S", "1a", 0, 0, 0]], "relaxed_in": "SCAN", "starting_structure": "a measured one from the Crystallography Open Database", "before_relaxation": {"space_group": "P-3m1", "cell": {"a": 4.049, "c": 6.939}, "sites": [["La", "2d", "1/3", "2/3", 0.2793], ["O", "2d", "1/3", "2/3", 0.6287], ["S", "1a", 0, 0, 0]]}}, "values": {"volume_Å3_per_atom": 19.72, "density_g_per_cm3": 5.76, "formation_energy_eV_per_atom": -3.499, "band_gap_eV": 3.36, "least_direct_gap_eV": 3.56, "magnetic_order": "none"}, "measured": ["Measured at an unlisted temperature: a = 4.049 Å and c = 6.939 Å (Morosin, Acta Crystallographica B 29, 2647, 1973; COD 2106402). The relaxed volume is 0.1% larger. In the measured cell, the relaxed fractional coordinates put every atom within 0.02 Å of its measured place."], "notes_on_the_results": {"notes": ["Relaxed La₂O₂S: space group P-3m1, 5 atoms in the primitive cell, 19.72 Å³ per atom, 5.76 g/cm³", "Neighbours: La has 4 O (1 at 2.40 and 3 at 2.42 Å) and 3 S at 3.05 Å. O has 4 La (1 at 2.40 and 3 at 2.42 Å). S has 6 La at 3.05 Å. The shortest La–La distance is 3.83 Å.", "Formation energy: −3.499 eV per atom, from double hcp La (space group P6_3/mmc), O₂ molecules and orthorhombic S₈ (space group Fddd).", "Magnetism: no moments survive from a start with parallel spins.", "Band gap (SCAN): 3.36 eV, indirect, from A to K. The least direct gap is 3.56 eV, at Γ."]}, "run_times": {"this_calculation": ["VASP, SCAN single point, 2 runs (5 atoms): 59 s (243 k-points) and 77 s (75 k-points, spin-polarised, light settings) on 4 vCPUs (AMD EPYC).", "The learned potential PET-OMat, finite-difference Hessian to precondition DFT's relaxation (5 atoms): 10 s on 4 vCPUs (AMD EPYC).", "VASP, SCAN relaxation (5 atoms, 75 k-points, 4 steps): 2.7 min on 4 vCPUs (AMD EPYC).", "VASP, SCAN single point with band energies (5 atoms, 144 k-points, bands at 105 k-points): 3.8 min on 4 vCPUs (AMD EPYC).", "Together these used 35 vCPU-minutes."]}}